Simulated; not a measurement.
{"formula": "Y6Ag5Au", "space_group": "Cmmm", "property": "orbital make-up of the electronic states", "method": {"name": "r²SCAN, with Löwdin's projections of the states", "program": "our DFT code", "known_error": "In our tests on 61 crystals, our DFT code and VASP agreed within 0.05 eV on a centre and 1 point on a share nine times in ten, but another choice of orbitals often changes a share by 10 to 60% of itself, and typically moves a centre by 0.1 eV, or by 0.3 for an early metal's d and 0.7 for a metal's p."}, "notes": ["Our DFT code projects the states on free atoms' orbitals, made orthogonal by Löwdin's method, and our own script averages over energy, so counts and shares are approximate.", "A shell's centre is the mean energy of the middle 80% of its filled states, over all its element's atoms, and its marks are the means around their 10% and 90% points. Its count includes its share of the bonds, so a formally empty shell has one too.", "Energies are from the Fermi level, and states are counted down to −12 eV, or −17 for Y 4d. A shell may have gaps between its marks, so its centre is a mean and needn't be a level. Weight in a distant band can pull a mark far out, and the centre too.", "Densities of states are of both spins, and are converged to about 5%, except beside narrow peaks and in dips. Those at the Fermi level are averaged over about 0.1 eV, so beside a steep edge they take in its tail.", "The rest of the states lies in shells that aren't named, such as most elements' outer s, or in no orbital, as between the atoms. Most metals' empty p shells aren't projected on, so their neighbours' counts and shares take in part of that weight.", "The d shell of Y is wide enough to take in part of the neighbours' states, so its weight in the filled states and at the Fermi level can be too high.", "These states are calculated without spin–orbit coupling, which would split Au 5d."], "values": {"filled_shells": {"Y 4d": {"electrons_per_atom": 2.1, "centre_eV": -2.02, "lower_mark_eV": -5.4, "upper_mark_eV": -0.3}, "Ag 4d": {"electrons_per_atom": 9.7, "centre_eV": -5.24, "lower_mark_eV": -5.6, "upper_mark_eV": -4.7}, "Au 5d": {"electrons_per_atom": 9.6, "centre_eV": -5.03, "lower_mark_eV": -5.5, "upper_mark_eV": -4.4}}, "states_at_the_fermi_level_per_eV_per_atom": 0.59, "mean_states_per_eV_per_atom_in_ranges_from_the_fermi_level": {"−1.5 to 0 eV": 0.58, "−0.3 to 0 eV": 0.6, "0 to 0.3 eV": 0.57, "0 to 1.5 eV": 0.82}, "shares_at_the_fermi_level_percent": {"Y 4d": 67, "Ag 4d": 4, "Au 5d": 1, "the rest": 28}, "states_at_the_fermi_level_per_eV_per_atom_of_its_element": {"Y 4d": 0.79, "Ag 4d": 0.059, "Au 5d": 0.078}}, "structure": {"cell": {"a": 5.11, "b": 15.344, "c": 7.238}, "sites": [["Y", "4k", 0, 0, 0.2539], ["Y", "8n", 0, 0.3352, 0.2507], ["Ag", "2b", 0.5, 0, 0], ["Ag", "4i", 0, 0.1662, 0], ["Ag", "4j", 0, 0.1715, 0.5], ["Au", "2c", 0.5, 0, 0.5]], "relaxed_in": "r²SCAN", "starting_structure": "a calculated one from the Alexandria database"}, "ground_state": {"method": "r²SCAN", "program": "our DFT code", "energy_above_hull_meV_per_atom": 1, "magnetic_order": "none"}, "notes_on_the_results": {"notes": ["Within 1.5 eV of the Fermi level the density of states, per eV and atom and averaged over about 0.1 eV, is highest (1.87) at +0.70 eV. It stays above half of that from +0.43 to +0.88 eV. Within 1.5 eV of the Fermi level it is lowest (0.11) at +1.10 eV."]}, "run_times": {"this_property": ["Our DFT code, r²SCAN single point with density of states (12 atoms, 320 k-points, 1,764-point k-mesh for the density of states): 55 s on 16 vCPUs (AMD EPYC)."]}}